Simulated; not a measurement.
{"formula": "Sm4GaSbS9", "space_group": "Aea2", "property": "relaxed structure and ground state", "method": {"name": "LAK", "program": "VASP 6.6.1", "in_general": "The crystal is relaxed with density functional theory in VASP, a plane-wave PAW code, using LAK, a meta-GGA functional, with spin. DFT starts from a learned potential's guess (PET-MAD or PET-OMat) where that lies near the starting structure, and from the starting structure too where the guess goes far. A few collinear magnetic orders are tried wherever a moment survives, and the relaxation keeps the starting symmetry unless such an order lowers it. All this is at 0 K, for perfectly ordered crystals, without zero-point energy, spin–orbit coupling, a Hubbard U or long-range dispersion forces. VASP gives the energies, forces and stresses, and our own optimiser moves the atoms and the cell, with the stress corrected for the finite cutoff.", "caveats": ["Sm's empty 4f level may really lie below the conduction band, and narrow the gap.", "Holding 4f in the core can leave false steps in formation energy against La and Lu, which keep it in the valence. We haven't measured them in LAK. A frozen 4f shell overstates the lanthanides' contraction. In our r²SCAN tests against measured cells, insulators' volumes were typically 2% too large with Pr or Nd and 1 to 2% too small with Dy to Tm, against 0.5% too large with Y, La or Lu.", "Our PAW files hold the 4f electrons of Sm in the core, as those of a trivalent ion, so its 4f moments and levels are left out unless a method treats that shell by name."]}, "notes": ["Sm is calculated as trivalent, with its 4f electrons held in the core, so their moment and levels are left out.", "Holding 4f in the core can leave false steps in formation energy against La and Lu, which keep it in the valence. We haven't measured them in LAK. A frozen 4f shell overstates the lanthanides' contraction. In our r²SCAN tests against measured cells, insulators' volumes were typically 2% too large with Pr or Nd and 1 to 2% too small with Dy to Tm, against 0.5% too large with Y, La or Lu. Sm's empty 4f level may really lie below the conduction band, and narrow the gap."], "structure": {"cell": {"a": 13.852, "b": 14.315, "c": 14.52}, "sites": [["Sm", "8b", 0.0982, 0.171, 0], ["Sm", "8b", 0.1045, 0.1106, 0.4523], ["Sm", "8b", 0.1865, 0.1658, 0.7185], ["Sm", "8b", 0.1894, 0.3905, 0.4906], ["Ga", "8b", 0.0906, 0.396, 0.2264], ["Sb", "8b", 0.1135, 0.4237, 0.7643], ["S", "4a", 0, 0, 0.0069], ["S", "4a", 0, 0, 0.6372], ["S", "8b", 0.0114, 0.189, 0.8181], ["S", "8b", 0.0712, 0.2546, 0.5739], ["S", "8b", 0.0807, 0.0923, 0.2561], ["S", "8b", 0.0997, 0.4109, 0.9332], ["S", "8b", 0.1862, 0.3024, 0.1329], ["S", "8b", 0.1978, 0.4845, 0.3124], ["S", "8b", 0.2457, 0.2313, 0.3869], ["S", "8b", 0.2463, 0.0583, 0.0698]], "relaxed_in": "LAK", "starting_structure": "a measured one from the Crystallography Open Database", "before_relaxation": {"space_group": "Aea2", "cell": {"a": 13.64, "b": 13.983, "c": 14.166}, "sites": [["Sm", "8b", 0.101, 0.1722, 0], ["Sm", "8b", 0.1038, 0.1119, 0.4441], ["Sm", "8b", 0.1811, 0.1655, 0.7157], ["Sm", "8b", 0.1855, 0.391, 0.4881], ["Ga", "8b", 0.0925, 0.395, 0.2263], ["Sb", "8b", 0.1131, 0.421, 0.7585], ["S", "4a", 0, 0, 0.0058], ["S", "4a", 0, 0, 0.6374], ["S", "8b", 0.0054, 0.195, 0.8206], ["S", "8b", 0.068, 0.2527, 0.5737], ["S", "8b", 0.0819, 0.0933, 0.2454], ["S", "8b", 0.0998, 0.4109, 0.9306], ["S", "8b", 0.1901, 0.3033, 0.1315], ["S", "8b", 0.1982, 0.4878, 0.3125], ["S", "8b", 0.2464, 0.2344, 0.3826], ["S", "8b", 0.2498, 0.0571, 0.0682]]}}, "values": {"volume_Å3_per_atom": 23.99, "density_g_per_cm3": 4.99, "formation_energy_eV_per_atom": -1.794, "band_gap_eV": 2.79, "least_direct_gap_eV": 2.79, "magnetic_order_without_4f_moments": "none"}, "measured": ["Measured at an unlisted temperature: a = 13.640 Å, b = 13.983 Å and c = 14.166 Å (Chen et al., Journal of the American Chemical Society, 2011; COD 4105840). The relaxed volume is 6.6% larger. In the measured cell, the relaxed fractional coordinates put every atom within 0.14 Å of its measured place."], "notes_on_the_results": {"notes": ["Relaxed Sm₄GaSbS₉: space group Aea2, 60 atoms in the primitive cell, 23.99 Å³ per atom, 4.99 g/cm³", "Neighbours: Sm1 has 7 S (6 at 2.79 to 2.96 and 1 at 3.57 Å) [1 more S at 3.89 Å]. Sm2 has 7 S (6 at 2.75 to 2.88 and 1 at 3.44 Å) [2 more S at 3.82 to 3.86 Å]. Sm3 has 8 S (6 at 2.78 to 2.94 and 2 at 3.44 to 3.70 Å). Sm4 has 7 S at 2.78 to 3.06 Å [1 more S at 3.91 Å]. Ga has 4 S (1 at 2.29, 2 at 2.32 and 1 at 2.34 Å) [GaS₄ tetrahedron, angles 105 to 113°]. Sb has 4 S at 2.46 to 2.84 Å [SbS₄, all to one side, with angles of 81 to 162°]. S1 has 4 Sm (2 at 2.80 and 2 at 3.06 Å). S2 has 2 Ga at 2.34 Å (113° apart) and 4 Sm (2 at 3.44 and 2 at 3.70 Å). S3 has 1 Ga at 2.29 Å and 2 Sm at 2.84 and 2.91 Å. S4 and S9 have 4 Sm at 2.75 to 2.93 Å. S5 has 2 Sb at 2.46 and 2.70 Å and 2 Sm at 2.88 and 3.44 Å. S6 has 1 Sb at 2.47 Å and 4 Sm (3 at 2.86 to 3.05 and 1 at 3.57 Å). S7 has 1 Ga at 2.32 Å and 3 Sm (1 at 2.91, 1 at 2.96 and 1 at 2.97 Å). S8 has 1 Ga at 2.32 Å, 1 Sb at 2.84 Å and 2 Sm at 2.92 and 2.94 Å. S10 has 4 Sm (2 at 2.78, 1 at 2.80 and 1 at 2.81 Å). The shortest Sm–Sb distance is 3.82 Å, Sb–Sb 3.83 Å, Ga–Ga 3.89 Å and Sm–Ga 3.94 Å.", "Formation energy: −1.794 eV per atom, from rhombohedral Sm (space group R-3m, with weak antiferromagnetic 5d moments in LAK), α-Ga (space group Cmce), rhombohedral Sb (space group R-3m) and orthorhombic S₈ (space group Fddd).", "Magnetism: no moments survive from a start with parallel spins. Sm's 4f moment is left out, since its 4f electrons are held in the core.", "Band gap (LAK): 2.79 eV, direct, at the zone-boundary point k = (0, 0, 1). Here k is in the reciprocal axes of the conventional cell."]}, "run_times": {"this_calculation": ["The learned potential PET-OMat, first guess at the structure, which DFT may not use (60 atoms): 10 s on 4 vCPUs (AMD EPYC).", "VASP, LAK single point, 2 runs (60 atoms): 16 min (4 k-points, spin-polarised, light settings) and 25 min (16 k-points) on 16 vCPUs (Intel Xeon).", "The learned potential PET-OMat, finite-difference Hessian to precondition DFT's relaxation (60 atoms): 18 s on 4 vCPUs (AMD EPYC).", "VASP, LAK relaxation (60 atoms, 4 k-points, 10 steps): 70 min on 16 vCPUs (Intel Xeon).", "VASP, LAK single point with band energies (60 atoms, 8 k-points, bands at 47 k-points): 1.8 h on 16 vCPUs (Intel Xeon).", "Together these used 59 vCPU-hours."]}}